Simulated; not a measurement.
{"formula": "Y2MnPd9", "space_group": "P4/mmm", "property": "magnetic ground state among collinear orders", "method": {"name": "r²SCAN", "program": "dft", "known_error": "On metals of V to Ni other than oxides and halides in our tests, it told rightly whether a magnet has a net moment or is an antiferromagnet in 82 of 96, made strong magnets' net moments 14% too large on average, and gave moments to 13 of 22 that have no magnetic order. Its competing phases and elements may have used any of our builds. Put on one zero, their energies agreed within 0.13 meV per atom in nine of ten, but about one magnetic run in fifty ended in another state."}, "notes": ["The moments are spins alone, and a site's is that within a sphere whose radius is about 0.4 of its atom's shortest bond.", "A label such as Pd1 counts that element's sites, in the structure's order.", "Plain r²SCAN's moments in the antiferromagnetic metals that we tested were about right where the measured ones are large, but 1 to 2 μB too high where those are about 2 μB or less. Plain r²SCAN also gives moments, small or large, to many metals that have no magnetic order."], "caution": "Some of these results are doubtful; see the notes after them.", "structure": {"cell": {"a": 4.052, "c": 12.009}, "sites": [["Y", "2g", 0, 0, 0.3267], ["Mn", "1a", 0, 0, 0], ["Pd", "1c", 0.5, 0.5, 0], ["Pd", "2e", 0, 0.5, 0.5], ["Pd", "2h", 0.5, 0.5, 0.3287], ["Pd", "4i", 0, 0.5, 0.1548]], "relaxed_in": "r²SCAN", "starting_structure": "a calculated one from the Alexandria database"}, "values": {"magnetic_order": "antiferromagnetic", "kind_of_order_is_decided_in_this_method": false, "net_moment_μB_per_formula_unit": 0.0, "site_moments_μB": {"Mn": [4.22, -4.22], "Pd1": [0.13, -0.13], "Pd4": [0.1, -0.1]}, "list_of_orders": [{"order": "spins opposed in half of the Mn–Mn pairs at 4.05 Å and none at 12.01 Å", "energy_meV_per_magnetic_atom": -4.8}, {"order": "the ground state's order (spins opposed in none of the Mn–Mn pairs at 4.05 Å and all at 12.01 Å)", "energy_meV_per_magnetic_atom": -3.9}, {"order": "spins opposed in half of the Mn–Mn pairs at 4.05 Å and all at 12.01 Å", "energy_meV_per_magnetic_atom": -3.8}, {"order": "parallel spins", "energy_meV_per_magnetic_atom": 0}, {"order": "spins opposed in all of the Mn–Mn pairs at 4.05 Å and all at 12.01 Å", "energy_meV_per_magnetic_atom": 32}]}, "ground_state": {"method": "r²SCAN", "program": "dft", "energy_above_hull_meV_per_atom": 20}, "notes_on_the_results": {"notes": ["By their coarse meshes of k-points, the list's energies can be several meV off.", "The magnetic order is undecided, since the lowest states are too close to rank with confidence. One of them has a net moment of 4.7 μB per formula unit, and the values are for another. Spins are parallel out to 11.46 Å, and opposed in all of the Mn–Mn pairs at 12.01 Å and in none at 12.16 Å. The spins form alternating (001) layers, 12.0 Å apart.", "This is the lowest state found from seven collinear starts. The list's distances and energies, per Mn, are from rougher runs with fewer k-points, on the structure relaxed from parallel spins. With the full k-points, and relaxed only where that promised a gain, this state lies 1.5 meV per Mn below parallel spins. Relaxing this order promised next to no gain, so its structure is the one to which the parallel start relaxed. The order that is lowest in the list ends 10.0 meV per Mn above this one. The list leaves out further states, from +12.6 up."]}}